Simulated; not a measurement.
{"formula": "LaY2Sb2", "space_group": "P4/mbm", "property": "a calculation that gave no result", "of": {"calculation": "magnetocrystalline anisotropy", "settings": {"functional": "r2SCAN", "self-consistent": false}}, "method": {"name": "magnetocrystalline anisotropy, for the crystal as relaxed in r²SCAN+rVV10", "program": "dft"}, "notes": ["The remaining notes are on the crystal's structure and ground state.", "r²SCAN+rVV10 can give a metal moments that are too large, or that the real one lacks, and can choose the wrong order."], "structure": {"cell": {"a": 8.476, "c": 4.081}, "sites": [["La", "2a", 0, 0, 0], ["Y", "4h", 0.1513, 0.6513, 0.5], ["Sb", "4g", 0.3532, 0.8532, 0]], "relaxed_in": "r²SCAN+rVV10", "starting_structure": "a calculated one from the Alexandria database"}, "ground_state": {"method": "r²SCAN+rVV10", "program": "dft", "energy_above_hull_meV_per_atom": 77, "magnetic_order": "antiferromagnetic"}, "notes_on_the_results": {"notes": ["The anisotropy is not settled, since the spins' response to spin–orbit coupling could not be solved."]}, "run_times": {"this_calculation": ["r²SCAN single point with force-theorem magnetic anisotropy, stopped by an error, 2 runs (20 atoms, 5×5×5 k-mesh, spin-polarised): 3.2 to 4.2 min each on 16 vCPUs (Intel Xeon)."]}}